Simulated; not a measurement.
{"step": "SiClN(CH3)2* → SiN(CH3)2* + Cl*", "face": "TaSi₂(10-12)", "about": "Part of a network of reactions for the thermal atomic layer deposition of TaSi2 on itself. The slab was cut from the crystal at rev-vdW-DF2's lattice (a = 4.800, c = 6.586 Å), and is 7.6 Å thick, with its lowest 52% of atoms held and Si outermost. In rev-vdW-DF2 it had the lowest surface energy of 24 endings of 6 low-index faces that aren't polar, each in its smallest cell, at chemical potentials midway between those of the film's equilibria with its two neighbouring solids. In rev-vdW-DF2's tests of this slab with Cl, CO and an adatom, a finer k-mesh than the energies' moved an energy of adsorption by up to 0.009 eV (0.6%), a wider cell (where the site was the same) by 0.01 eV (0.7%), and more held layers by 0.06 eV (3.8%), where the percentages are of those energies' mean size.", "method": "Plane-wave PAW DFT in our DFT code. rev-vdW-DF2 made the structures and vibrations, from starts that learned potentials proposed, and r²SCAN+rVV10, optB88-vdW and RPBE are single points on those structures. optB88-vdW is close kin to rev-vdW-DF2, so their agreement shows little, and RPBE has no dispersion, so it binds large fragments too weakly. A star marks what is adsorbed. Each fragment is alone in its cell on a clean face, where a film that grows is crowded and rough. Energies are electronic, with no zero-point energy unless they say so. The slab is Ta27Si60, with its lowest 45 atoms held, in a cell of 1.53 nm² by 25 Å, with a dipole correction. Its k-mesh is 2×2 shifted for structures and 3×3 shifted for energies, which are extrapolated from a Gaussian smearing of 0.2 eV. Each energy had a search for lower electronic states. rev-vdW-DF2's also tested for a magnet, and the other methods have spin only where it found one. Wavenumbers are with the slab held still, so by the reduced mass the stretch of a bond to one of its atoms is too low, by up to about half where that atom is much the lighter. Reactants and products are each at their lowest found, and apart, from runs that aren't among those timed here. Atoms count as bonded within 1.22 times the sum of their covalent radii plus 0.1 Å, and hollows of different stacking aren't told apart.", "search": "The learned potential PET-MAD began 18 scans and 40 guesses with the bonds half made, and refined the lowest, which it also tried at 24 other places. Another learned potential climbed from 32 copies of the lowest tops. DFT tried 3 of the lowest paths, and a lower one may exist. Moves between sites and conformers are taken to be faster than the step. One calculator jumped between all these structures, which is the likely cause of any warning on its trajectory's energy.", "known_errors": ["Against 15 barriers of small molecules on Ru, Rh, Ir and NiAl, derived from measurements (three are those of functionals that match molecular beams, one of them RPBE), the mean absolute error was 0.41 eV (46% of the mean size) in rev-vdW-DF2, 0.50 (55%) in r²SCAN+rVV10, 0.35 (39%) in optB88-vdW and 0.16 (18%) in RPBE. On average rev-vdW-DF2 put the 7 from the gas 0.56 eV (77%) too low, the 5 splittings on the surface 0.29 eV (31%) too low and the 3 recombinations 0.28 eV (22%) too high. In rev-vdW-DF2, 29 differences between them of over 0.2 eV (0.87 on average) were 58% off, and 86% had the right sign. So rev-vdW-DF2 missed our pass mark (0.2 eV and 25%, with differences under 50% off and 85% right in sign). RPBE met it. Trends between faces are barely tested. No measured case had a halogen, a precursor or a large ligand, or was on Mo or a silicide.", "A random 162 steps were searched again on PET-MAD alone, about three times as hard and from another seed. In rev-vdW-DF2 its top was over 0.1 eV lower (about 14% of a typical barrier) in 24, and that much higher in 11. Only 10 of the lower ones were converged saddles that lead to the products, and those were at most 0.5 eV lower.", "As a test of the program alone, VASP made r²SCAN+rVV10 single points on the same structures for 1099 steps of smaller fragments without spin. Its barriers differed from our DFT code's by a mean 0.004 eV (0.6% of their mean size), and by at most 0.03."], "outcome": "The top is a saddle that was converged on DFT's forces, with a negative curvature along its mode. DFT relaxations from its two sides gave the structures before and after it. Those could stop at 0.05 eV/Å, so either may be a shelf and no true minimum.", "top_above_the_reactants_eV": {"rev-vdW-DF2": 0.69, "r²SCAN+rVV10": 0.84, "optB88-vdW": 0.68, "RPBE": 0.56, "range": "0.28 eV, 40% of their mean size (0.16 eV without RPBE)"}, "reaction_energy_eV": {"rev-vdW-DF2": -0.1, "r²SCAN+rVV10": -0.17, "optB88-vdW": -0.08, "RPBE": -0.28, "range": "0.20 eV, 127% of their mean size (0.09 eV without RPBE)", "signs": "agree"}, "rates": {"about": "By transition-state theory, at kT/h over the highest in free energy of the top and the two sides, with no tunnelling, diffusion or count of equivalent paths. Where two fragments meet, a constant is per site, and is to be multiplied by both coverages. The adsorbate's atoms vibrate harmonically on a rigid slab, with imaginary modes and those under 50 cm⁻¹ raised to that, which understates the entropy of what is loosely bound.", "°C": [200, 300, 400], "forward": {"rev-vdW-DF2_zero_point_change_to_the_top_eV": -0.04, "rev-vdW-DF2_prefactor_over_the_top_at_300_°C_per_s": "2.2e+13", "log10_rate_constant_per_s": {"rev-vdW-DF2": [6.4, 7.6, 8.5], "r²SCAN+rVV10": [4.8, 6.4, 7.4], "optB88-vdW": [6.5, 7.8, 8.6], "RPBE": [7.8, 8.8, 9.5], "range": [3.0, 2.4, 2.1], "range_without_RPBE": [1.7, 1.4, 1.2]}}, "backward": {"rev-vdW-DF2_zero_point_change_to_the_top_eV": -0.01, "rev-vdW-DF2_prefactor_over_the_top_at_300_°C_per_s": "1.5e+12", "log10_rate_constant_per_s": {"rev-vdW-DF2": [3.9, 5.3, 6.4], "r²SCAN+rVV10": [1.6, 3.4, 4.7], "optB88-vdW": [4.2, 5.6, 6.6], "RPBE": [3.4, 4.9, 6.0], "range": [2.6, 2.2, 1.9], "range_without_RPBE": [2.6, 2.2, 1.9]}}}, "in_rev-vdW-DF2": {"apart": {"SiClN(CH3)2*": "N to 1 Si; Si to 1 Si and 2 Ta", "SiN(CH3)2*": "Si to 3 Si and 2 Ta", "Cl*": "Cl to 1 Si and 1 Ta"}, "along_the_path": {"before": {"eV_against_the_top_on_the_structures_mesh": -0.69, "parting_Si10–Cl11_Å": 2.13, "bonded": "N to 1 Si; Si to 1 Si and 2 Ta"}, "top": {"eV_against_the_top_on_the_structures_mesh": 0.0, "parting_Si10–Cl11_Å": 2.52, "bonded": "Si to 1 Si and 2 Ta; Cl to 1 Si"}, "after": {"eV_against_the_top_on_the_structures_mesh": -0.59, "parting_Si10–Cl11_Å": 4.18, "bonded": "Si to 3 Si and 2 Ta; Cl to 1 Si and 1 Ta"}}, "at_the_top": {"bonds_to_the_slab_Å": {"Si10–Si(s)": [2.48], "Si10–Ta(s)": [2.53, 2.64], "Cl11–Si(s)": [2.37]}, "own_bonds_Å": {"C1–N5": 1.46, "N5–C6": 1.46, "N5–Si10": 1.76, "Si10–Cl11": 2.52}, "bader_charge_e": -0.59, "bader_charges_e": {"C1": 0.32, "N5": -1.38, "C6": 0.33, "Si10": 0.72, "Cl11": -0.68}, "work_function_eV": {"clean": 4.94, "with_it": 4.51}, "d_band_centre_of_the_bonded_atoms_when_clean_eV": 0.59, "largest_move_of_a_slab_atom_Å": 0.1, "wavenumbers_cm-1": "81i 65 77 86 111 137 175 189 193 206 275 315 332 394 625 944 1029 1063 1114 1142 1235 1383 1406 1416 1430 1432 1451 2895 2900 2953 2958 3003 3016", "structure_Å": "C1 0.00 0.00 2.83; H2 0.88 -0.25 2.23; H3 0.31 0.65 3.67; H4 -0.43 -0.93 3.24; N5 -1.00 0.67 2.00; C6 -2.22 0.98 2.73; H7 -2.64 0.05 3.16; H8 -2.97 1.41 2.05; H9 -2.03 1.69 3.55; Si10 -0.49 1.56 0.57; Cl11 0.87 3.30 1.79; Ta(s) -2.07 1.85 -1.51; Ta(s) 1.01 0.63 -1.24; Si(s) -1.42 -0.53 -0.37; Si(s) 1.82 3.14 -0.38"}}, "run_times": ["a search for a fragment's poses with the learned potential PET-MAD (98 atoms): 1,064 s on 16 vCPUs (Intel Xeon).", "a search for a step's saddles with the learned potential PET-MAD (98 atoms): 613 s on 16 vCPUs (AMD EPYC).", "rev-vdW-DF2 search for a saddle and its ends in our DFT code, with the learned potential PET-MAD choosing the steps, 2 runs (98 atoms): 828 to 1,053 s each on 16 vCPUs (AMD EPYC).", "rev-vdW-DF2 relaxation of a slab in our DFT code (87 atoms): 36 s on 16 vCPUs (AMD EPYC).", "rev-vdW-DF2 single point on a slab in our DFT code, with a search for lower electronic states, 3 runs (87 to 98 atoms): 24 to 473 s each on 16 vCPUs (AMD EPYC, Intel Xeon).", "r²SCAN+rVV10 single point on a slab in our DFT code, with a search for lower electronic states, 2 runs (87 to 98 atoms): 135 to 497 s each on 16 vCPUs (AMD EPYC, Intel Xeon).", "optB88-vdW single point on a slab in our DFT code, with a search for lower electronic states, 2 runs (87 to 98 atoms): 43 to 82 s each on 16 vCPUs (AMD EPYC).", "RPBE single point on a slab in our DFT code, with a search for lower electronic states, 2 runs (87 to 98 atoms): 48 to 75 s each on 16 vCPUs (AMD EPYC).", "searches for saddles and their ends with a learned potential, and not DFT (98 atoms): 24 s on one shared H100.", "rev-vdW-DF2 force constants of an adsorbate by finite differences in our DFT code, 2 runs (98 atoms): 803 to 1,558 s each on 16 vCPUs (AMD EPYC)."]}